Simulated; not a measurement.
{"formula": "Ge2B2O5", "space_group": "P1", "property": "electric field gradients and quadrupole couplings", "method": {"name": "r²SCAN", "program": "dft", "known_error": "In our tests on 74 crystals, 83 quadrupole couplings of various elements lay typically 10% from the measured ones, and within 25% four times in five, though small ones can be far off."}, "notes": ["The gradients are for atoms at rest. Vzz is the tensor's principal value of largest size. A coupling is the size of eQVzz/h, for the isotope's tabulated quadrupole moment Q (Stone, IAEA, INDC(NDS)-0833, 2021). A site's number counts its element's sites in the structure's order.", "The remaining notes are on the crystal's structure and ground state.", "The gap in r²SCAN is typically 20 to 30% too narrow, by our tests."], "caution": "Some of these results are doubtful; see the notes after them.", "structure": {"cell": {"a": 6.598, "b": 7.088, "c": 7.686, "alpha": 76.7, "beta": 77.34, "gamma": 72.99}, "sites": [["Ge", "1a", 0, 0, 0], ["Ge", "1a", 0.0089, 0.0048, 0.5608], ["Ge", "1a", 0.1964, 0.4767, 0.3283], ["Ge", "1a", 0.5742, 0.9686, 0.8607], ["Ge", "1a", 0.6972, 0.4609, 0.6096], ["Ge", "1a", 0.7679, 0.4244, 0.1838], ["B", "1a", 0.0496, 0.6087, 0.7993], ["B", "1a", 0.1962, 0.2749, 0.699], ["B", "1a", 0.2046, 0.3166, 0.0078], ["B", "1a", 0.5095, 0.8182, 0.4039], ["B", "1a", 0.5388, 0.1186, 0.1699], ["B", "1a", 0.5529, 0.1175, 0.4889], ["O", "1a", 0.0129, 0.235, 0.0799], ["O", "1a", 0.0551, 0.1361, 0.7403], ["O", "1a", 0.0743, 0.4855, 0.6781], ["O", "1a", 0.1238, 0.5327, 0.96], ["O", "1a", 0.3227, 0.229, 0.8467], ["O", "1a", 0.3331, 0.2558, 0.521], ["O", "1a", 0.3383, 0.2793, 0.1468], ["O", "1a", 0.4924, 0.9245, 0.2339], ["O", "1a", 0.5086, 0.62, 0.4498], ["O", "1a", 0.542, 0.9111, 0.531], ["O", "1a", 0.6438, 0.1731, 0.2977], ["O", "1a", 0.6868, 0.1083, 0.9946], ["O", "1a", 0.686, 0.139, 0.6125], ["O", "1a", 0.9134, 0.4036, 0.3877], ["O", "1a", 0.9455, 0.8077, 0.7632]], "relaxed_in": "r²SCAN", "starting_structure": "a guess, made by putting other elements into another crystal's structure, and relaxing or resizing it with learned potentials"}, "values": {"sites": {"Ge1": {"Vzz_1e21_V_per_m2": -16.4, "asymmetry": 0.21, "isotope": "73Ge", "quadrupole_coupling_size_MHz": 77.7, "highest_NQR_line_MHz": 12.9}, "Ge2": {"Vzz_1e21_V_per_m2": -18.3, "asymmetry": 0.25, "isotope": "73Ge", "quadrupole_coupling_size_MHz": 86.9, "highest_NQR_line_MHz": 14.4}, "Ge3": {"Vzz_1e21_V_per_m2": -12.7, "asymmetry": 0.45, "isotope": "73Ge", "quadrupole_coupling_size_MHz": 60.1, "highest_NQR_line_MHz": 9.84}, "Ge4": {"Vzz_1e21_V_per_m2": -16.2, "asymmetry": 0.26, "isotope": "73Ge", "quadrupole_coupling_size_MHz": 76.7, "highest_NQR_line_MHz": 12.7}, "Ge5": {"Vzz_1e21_V_per_m2": -20.6, "asymmetry": 0.81, "isotope": "73Ge", "quadrupole_coupling_size_MHz": 97.7, "highest_NQR_line_MHz": 15.4}, "Ge6": {"Vzz_1e21_V_per_m2": -17.8, "asymmetry": 0.56, "isotope": "73Ge", "quadrupole_coupling_size_MHz": 84.3, "highest_NQR_line_MHz": 13.7}, "B1": {"Vzz_1e21_V_per_m2": 2.52, "asymmetry": 0.11, "Vzz_axis": "at 89° to its shortest bond (to O)", "isotope": "11B", "quadrupole_coupling_size_MHz": 2.47, "highest_NQR_line_MHz": 1.24}, "B2": {"Vzz_1e21_V_per_m2": -0.23, "asymmetry": 0.33, "Vzz_axis": "along b", "isotope": "11B", "quadrupole_coupling_size_MHz": 0.23, "highest_NQR_line_MHz": 0.117}, "B3": {"Vzz_1e21_V_per_m2": -0.29, "asymmetry": 0.64, "Vzz_axis": "at 25° to its shortest bond (to O)", "isotope": "11B", "quadrupole_coupling_size_MHz": 0.289, "highest_NQR_line_MHz": 0.154}, "B4": {"Vzz_1e21_V_per_m2": 2.48, "asymmetry": 0.2, "Vzz_axis": "at 89° to its shortest bond (to O)", "isotope": "11B", "quadrupole_coupling_size_MHz": 2.44, "highest_NQR_line_MHz": 1.23}, "B5": {"Vzz_1e21_V_per_m2": -0.36, "asymmetry": 0.6, "Vzz_axis": "at 16° to its shortest bond (to O)", "isotope": "11B", "quadrupole_coupling_size_MHz": 0.353, "highest_NQR_line_MHz": 0.187}, "B6": {"Vzz_1e21_V_per_m2": -0.38, "asymmetry": 0.7, "Vzz_axis": "towards a neighbouring O", "isotope": "11B", "quadrupole_coupling_size_MHz": 0.372, "highest_NQR_line_MHz": 0.201}, "O1": {"Vzz_1e21_V_per_m2": -10.1, "asymmetry": 0.07, "isotope": "17O", "quadrupole_coupling_size_MHz": 6.27, "highest_NQR_line_MHz": 1.88}, "O2": {"Vzz_1e21_V_per_m2": -9.31, "asymmetry": 0.21, "isotope": "17O", "quadrupole_coupling_size_MHz": 5.76, "highest_NQR_line_MHz": 1.71}, "O3": {"Vzz_1e21_V_per_m2": 8.48, "asymmetry": 0.16, "isotope": "17O", "quadrupole_coupling_size_MHz": 5.25, "highest_NQR_line_MHz": 1.57}, "O4": {"Vzz_1e21_V_per_m2": 7.87, "asymmetry": 0.11, "isotope": "17O", "quadrupole_coupling_size_MHz": 4.87, "highest_NQR_line_MHz": 1.46}, "O5": {"Vzz_1e21_V_per_m2": -10.3, "asymmetry": 0.45, "isotope": "17O", "quadrupole_coupling_size_MHz": 6.35, "highest_NQR_line_MHz": 1.84}, "O6": {"Vzz_1e21_V_per_m2": -11.4, "asymmetry": 0.29, "isotope": "17O", "quadrupole_coupling_size_MHz": 7.04, "highest_NQR_line_MHz": 2.08}, "O7": {"Vzz_1e21_V_per_m2": -11.6, "asymmetry": 0.36, "isotope": "17O", "quadrupole_coupling_size_MHz": 7.19, "highest_NQR_line_MHz": 2.1}, "O8": {"Vzz_1e21_V_per_m2": 8.86, "asymmetry": 0.24, "isotope": "17O", "quadrupole_coupling_size_MHz": 5.48, "highest_NQR_line_MHz": 1.63}, "O9": {"Vzz_1e21_V_per_m2": 7.3, "asymmetry": 0.81, "isotope": "17O", "quadrupole_coupling_size_MHz": 4.52, "highest_NQR_line_MHz": 1.23}, "O10": {"Vzz_1e21_V_per_m2": 8.45, "asymmetry": 0.03, "isotope": "17O", "quadrupole_coupling_size_MHz": 5.23, "highest_NQR_line_MHz": 1.57}, "O11": {"Vzz_1e21_V_per_m2": -10.3, "asymmetry": 0.29, "isotope": "17O", "quadrupole_coupling_size_MHz": 6.39, "highest_NQR_line_MHz": 1.89}, "O12": {"Vzz_1e21_V_per_m2": -9.27, "asymmetry": 0.24, "isotope": "17O", "quadrupole_coupling_size_MHz": 5.74, "highest_NQR_line_MHz": 1.7}, "O13": {"Vzz_1e21_V_per_m2": 3.77, "asymmetry": 0.77, "isotope": "17O", "quadrupole_coupling_size_MHz": 2.34, "highest_NQR_line_MHz": 0.642}, "O14": {"Vzz_1e21_V_per_m2": -8.41, "asymmetry": 0.08, "isotope": "17O", "quadrupole_coupling_size_MHz": 5.21, "highest_NQR_line_MHz": 1.56}, "O15": {"Vzz_1e21_V_per_m2": -8.12, "asymmetry": 0.74, "isotope": "17O", "quadrupole_coupling_size_MHz": 5.03, "highest_NQR_line_MHz": 1.39}}}, "ground_state": {"method": "r²SCAN", "program": "dft", "energy_above_hull_meV_per_atom": 100, "magnetic_order": "none"}, "notes_on_the_results": {"notes": ["By Löwdin's projections, B1's p orbital along the axis of Vzz holds 0.51 electrons, and the two across it 0.62 each on average; B4's p orbital along the axis of Vzz holds 0.54 electrons, and the two across it 0.62 each on average; B6's p orbital along the axis of Vzz holds 0.59 electrons, and the two across it 0.59 each on average. These counts move charge from anions to cations, so they compare only between sites with like neighbours, and to about 0.03 electron. In our tests an imbalance of under 0.2 electron followed the gradient poorly.", "Where the asymmetry is near 1, Vzz's sign and axis say little."]}, "run_times": {"this_property": ["r²SCAN single point with electric field gradients (27 atoms, 120 k-points): 25 s on 16 vCPUs (AMD EPYC).", "r²SCAN single point (27 atoms, 120 k-points): 33 s on 16 vCPUs (AMD EPYC).", "Together these used 15 vCPU-minutes."]}}